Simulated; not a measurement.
{"material": "amorphous P₀.₉Ga₀.₁O₂.₄ on Ge", "family": "amorphous insulators on silicon, germanium and other cubic channels", "design": {"channel": "Ge", "host": "P", "guest": "Ga", "share": 0.1, "nitrogen": 0}, "what": "one periodic stack of amorphous P₀.₉Ga₀.₁O₂.₄ and Ge(001), with two interfaces", "formula": "Ga4Ge88O112P36", "method": "A stack is periodic, with two abrupt interfaces on Ge(001), and has no native oxide, interlayer, hydrogen or fixed charge. The insulator has just enough extra anions to take the electrons of the faces' cut bonds. The insulator was melted and quenched between the faces by the learned potential PET-MAD, with every mass set to 25 u, under restraints that keep the channel whole, its back bonds free of anions, the anions apart and the film unpolarised. Then r²SCAN relaxed it for up to about eight steps at one k-point, with the channel's inner planes held, and lined up the two sides by the potentials at their atoms. The insulator's edges are medians over 6 cells of the glass alone, which PET-MAD quenched and r²SCAN relaxed. They are from PBE0 with 1/ε∞ of exact exchange, in one snapshot of PET-MAD's zero-point and 300 K vibrations. The channel's edges are HSE06's at r²SCAN's lattice, with the valence edge raised as spin–orbit coupling raises r²SCAN's. The code is our DFT code, but for the channel's lattice and spin–orbit shift and the glass's ε∞, which are VASP's.", "check_against_measurements": {"summary": "This method failed its check, against internal photoemission from one group on 12 channels and photoemission from seven groups on silicon. Between channels, a change in the insulator's conduction edge over the channel's valence edge was 0.68 eV off (root mean square), where 0.5 was allowed and predicting no change gives 0.70. A change of insulator was 0.69 eV off for electrons, against 0.64, and 0.87 for holes, against 0.92. Without silica, both were about twice as far off as predicting no change. Against internal photoemission, the conduction edges of insulators other than silica lay 0.5 eV too low on silicon, on average, and 0.5 eV too high on germanium. Barriers for holes were 0.7 eV too high on average, and Al₂O₃'s and HfO₂'s on silicon 0.9 to 2.3 eV too high. Nine of the alloy channels weren't compared, SiGe among them. The channel's gap, which the barrier for electrons subtracts, is unchecked, as are the density, the permittivity and the bonds.", "properties": {}}, "caveats": ["The potential feels no long-range field, and it sets where the ions near the interface end up, and so the interface's dipole. Melting eight pairs again in r²SCAN moved their mean barriers by up to 0.7 eV, and the standard errors leave that out.", "A stack has a gap if r²SCAN gives it over 0.3 eV at its one k-point. The others are averaged in, and the mean is unsound if they are the majority.", "By our own rule, a cell is partly crystallised if its cations' strongest Bragg peak is over half a perfect crystal's. Glassy ones have 0.15 to 0.4 of it, and some lie between.", "The hybrid's gaps of these glasses can miss those of real films by about 2 eV either way. Silica's is 9.9 eV against a measured 8.9 (Afanas'ev and Stesmans, 2000)."], "this_stack": {"electron_barrier_ev": null, "hole_barrier_ev": null, "r2scan_gap_at_one_k_point_ev": 0.004}, "mean_of_all_stacks": {"electron_barrier_ev": null, "hole_barrier_ev": null, "percent_with_a_gap": 30.0}, "partly_crystallised": false, "strongest_bragg_peak_of_the_cations": 0.242, "mean_atom_of_the_channel_faces": {"bonds_to_insulator_anions": 2.438, "bonds_to_insulator_cations": 0.0, "bonds_along_the_face": 0.0, "share_with_under_four_bonds": 0.0}, "largest_force_left_ev_angstrom": 0.316, "quench_ps": 14.4, "structure_from_learned_potential": {"lattice_angstrom": [[11.361, 0.0, 0.0], [0.0, 11.361, 0.0], [0.0, 0.0, 35.61]], "sites_fractional": [["Ge", 0.9179, 0.9983, 0.4151], ["Ge", 0.2772, 0.2762, 0.3966], ["Ge", 0.9745, 0.4733, 0.4012], ["Ge", 0.2716, 0.7915, 0.3978], ["Ge", 0.4516, 0.004, 0.4118], ["Ge", 0.7558, 0.275, 0.3877], ["Ge", 0.4302, 0.5055, 0.4128], ["Ge", 0.7646, 0.7677, 0.3922], ["Ge", 0.1237, 0.38, 0.3603], ["Ge", 0.3761, 0.127, 0.3583], ["Ge", 0.1087, 0.8996, 0.3647], ["Ge", 0.3676, 0.634, 0.3593], ["Ge", 0.6058, 0.4039, 0.3615], ["Ge", 0.8715, 0.1185, 0.3569], ["Ge", 0.6135, 0.8932, 0.3625], ["Ge", 0.875, 0.6173, 0.3586], ["Ge", 0.0047, 0.2471, 0.3205], ["Ge", 0.2473, 0.9968, 0.3203], ["Ge", 0.0067, 0.7513, 0.322], ["Ge", 0.2493, 0.5017, 0.3197], ["Ge", 0.5072, 0.2554, 0.3205], ["Ge", 0.7463, 0.9942, 0.3185], ["Ge", 0.5058, 0.7536, 0.3209], ["Ge", 0.7474, 0.4982, 0.3188], ["Ge", 0.125, 0.125, 0.2792], ["Ge", 0.375, 0.375, 0.2792], ["Ge", 0.125, 0.625, 0.2792], ["Ge", 0.375, 0.875, 0.2792], ["Ge", 0.625, 0.125, 0.2792], ["Ge", 0.875, 0.375, 0.2792], ["Ge", 0.625, 0.625, 0.2792], ["Ge", 0.875, 0.875, 0.2792], ["Ge", 0.0, 0.0, 0.2393], ["Ge", 0.25, 0.25, 0.2393], ["Ge", 0.0, 0.5, 0.2393], ["Ge", 0.25, 0.75, 0.2393], ["Ge", 0.5, 0.0, 0.2393], ["Ge", 0.75, 0.25, 0.2393], ["Ge", 0.5, 0.5, 0.2393], ["Ge", 0.75, 0.75, 0.2393], ["Ge", 0.125, 0.375, 0.1994], ["Ge", 0.375, 0.125, 0.1994], ["Ge", 0.125, 0.875, 0.1994], ["Ge", 0.375, 0.625, 0.1994], ["Ge", 0.625, 0.375, 0.1994], ["Ge", 0.875, 0.125, 0.1994], ["Ge", 0.625, 0.875, 0.1994], ["Ge", 0.875, 0.625, 0.1994], ["Ge", 0.0, 0.25, 0.1595], ["Ge", 0.25, 0.0, 0.1595], ["Ge", 0.0, 0.75, 0.1595], ["Ge", 0.25, 0.5, 0.1595], ["Ge", 0.5, 0.25, 0.1595], ["Ge", 0.75, 0.0, 0.1595], ["Ge", 0.5, 0.75, 0.1595], ["Ge", 0.75, 0.5, 0.1595], ["Ge", 0.125, 0.125, 0.1196], ["Ge", 0.375, 0.375, 0.1196], ["Ge", 0.125, 0.625, 0.1196], ["Ge", 0.375, 0.875, 0.1196], ["Ge", 0.625, 0.125, 0.1196], ["Ge", 0.875, 0.375, 0.1196], ["Ge", 0.625, 0.625, 0.1196], ["Ge", 0.875, 0.875, 0.1196], ["Ge", 0.9975, 0.0015, 0.0779], ["Ge", 0.2495, 0.253, 0.0809], ["Ge", 0.0014, 0.4976, 0.0799], ["Ge", 0.2441, 0.7602, 0.0783], ["Ge", 0.5071, 0.9966, 0.08], ["Ge", 0.7509, 0.2498, 0.0809], ["Ge", 0.4974, 0.5001, 0.0804], ["Ge", 0.7522, 0.754, 0.0774], ["Ge", 0.1132, 0.3601, 0.0408], ["Ge", 0.3877, 0.1348, 0.0459], ["Ge", 0.1255, 0.8843, 0.0333], ["Ge", 0.3655, 0.6231, 0.0426], ["Ge", 0.6331, 0.3831, 0.0422], ["Ge", 0.8403, 0.0995, 0.0415], ["Ge", 0.6116, 0.8651, 0.0356], ["Ge", 0.8896, 0.6317, 0.0397], ["Ge", 0.9648, 0.2344, 0.0069], ["Ge", 0.2697, 0.0276, 0.0029], ["Ge", 0.0249, 0.7266, 0.9905], ["Ge", 0.2183, 0.5119, 0.0058], ["Ge", 0.5261, 0.2412, 0.0052], ["Ge", 0.6753, 0.0013, 0.9806], ["Ge", 0.5164, 0.6877, 0.9987], ["Ge", 0.7472, 0.5167, 0.0012], ["O", 0.0017, 0.4978, 0.9154], ["O", 0.2099, 0.7139, 0.8367], ["O", 0.0089, 0.6179, 0.8217], ["P", 0.9251, 0.292, 0.632], ["P", 0.4314, 0.1349, 0.529], ["O", 0.4067, 0.3505, 0.4126], ["Ga", 0.9533, 0.3213, 0.9257], ["Ga", 0.3293, 0.424, 0.8104], ["O", 0.8132, 0.361, 0.8986], ["P", 0.4386, 0.9234, 0.6552], ["O", 0.1567, 0.0817, 0.4919], ["P", 0.6812, 0.0873, 0.4483], ["O", 0.3294, 0.7148, 0.7305], ["O", 0.9191, 0.6127, 0.4911], ["Ga", 0.3931, 0.9647, 0.8766], ["O", 0.4098, 0.8555, 0.4111], ["O", 0.8956, 0.8445, 0.4046], ["O", 0.647, 0.2121, 0.6674], ["P", 0.429, 0.2283, 0.6033], ["O", 0.3676, 0.1721, 0.5666], ["O", 0.2143, 0.2243, 0.4419], ["O", 0.3859, 0.9496, 0.9789], ["O", 0.6264, 0.4769, 0.8877], ["P", 0.9315, 0.6087, 0.9174], ["O", 0.5281, 0.1327, 0.6111], ["O", 0.109, 0.2726, 0.9302], ["O", 0.1783, 0.1288, 0.6819], ["O", 0.4634, 0.3107, 0.9626], ["P", 0.297, 0.3704, 0.7261], ["P", 0.5046, 0.4186, 0.8766], ["O", 0.5489, 0.9226, 0.872], ["O", 0.6368, 0.1518, 0.9859], ["O", 0.7146, 0.4681, 0.9522], ["O", 0.6665, 0.652, 0.9992], ["P", 0.6088, 0.1084, 0.6476], ["P", 0.6445, 0.9168, 0.9016], ["O", 0.9507, 0.3174, 0.5905], ["O", 0.303, 0.5243, 0.4459], ["O", 0.0358, 0.1251, 0.9776], ["O", 0.9039, 0.3359, 0.975], ["O", 0.1726, 0.635, 0.7727], ["O", 0.3242, 0.0327, 0.4474], ["O", 0.0544, 0.8316, 0.9484], ["O", 0.7382, 0.0248, 0.8902], ["P", 0.6715, 0.5808, 0.4462], ["P", 0.3692, 0.7063, 0.6832], ["O", 0.0346, 0.9537, 0.4487], ["O", 0.9488, 0.039, 0.5089], ["O", 0.1385, 0.1436, 0.7622], ["O", 0.3567, 0.0904, 0.7282], ["O", 0.0143, 0.4359, 0.5226], ["O", 0.3797, 0.5612, 0.7809], ["O", 0.7543, 0.9938, 0.4283], ["O", 0.017, 0.7634, 0.63], ["O", 0.738, 0.0982, 0.489], ["O", 0.3747, 0.1224, 0.8861], ["O", 0.7037, 0.5715, 0.4888], ["O", 0.3267, 0.2928, 0.8439], ["O", 0.5912, 0.9727, 0.9385], ["P", 0.0272, 0.8404, 0.907], ["P", 0.2934, 0.6058, 0.7523], ["O", 0.2727, 0.761, 0.9749], ["Ga", 0.8626, 0.3664, 0.5502], ["P", 0.5806, 0.3411, 0.5489], ["P", 0.9363, 0.8566, 0.6499], ["O", 0.1078, 0.5968, 0.9851], ["O", 0.9772, 0.716, 0.8934], ["O", 0.9171, 0.1713, 0.7813], ["P", 0.8007, 0.6202, 0.5179], ["O", 0.8937, 0.337, 0.3972], ["P", 0.1792, 0.8505, 0.8368], ["O", 0.022, 0.9345, 0.6749], ["O", 0.1392, 0.0484, 0.9199], ["O", 0.3453, 0.2545, 0.6323], ["O", 0.6838, 0.2097, 0.4307], ["O", 0.2615, 0.5098, 0.7232], ["P", 0.1978, 0.6088, 0.446], ["P", 0.0116, 0.5109, 0.4886], ["O", 0.5007, 0.3344, 0.5863], ["O", 0.6939, 0.7117, 0.4353], ["O", 0.1152, 0.5947, 0.413], ["O", 0.8055, 0.5837, 0.8994], ["O", 0.8528, 0.3708, 0.654], ["O", 0.2469, 0.154, 0.972], ["P", 0.2623, 0.1296, 0.4685], ["O", 0.241, 0.7371, 0.4462], ["P", 0.1353, 0.6101, 0.816], ["P", 0.4169, 0.4354, 0.9547], ["O", 0.5362, 0.5563, 0.4463], ["O", 0.7817, 0.7409, 0.5293], ["P", 0.8293, 0.0585, 0.609], ["O", 0.554, 0.043, 0.4507], ["P", 0.1472, 0.7829, 0.6061], ["O", 0.9816, 0.0002, 0.7405], ["O", 0.343, 0.8664, 0.9149], ["O", 0.4849, 0.7646, 0.9564], ["P", 0.8747, 0.1416, 0.4902], ["P", 0.3637, 0.8327, 0.9553], ["P", 0.4172, 0.198, 0.8525], ["O", 0.4443, 0.6037, 0.6787], ["O", 0.464, 0.478, 0.8422], ["O", 0.9152, 0.1463, 0.4496], ["O", 0.4796, 0.1328, 0.8236], ["O", 0.2871, 0.3427, 0.7679], ["O", 0.9911, 0.4435, 0.452], ["O", 0.7098, 0.028, 0.6299], ["O", 0.8134, 0.5231, 0.5467], ["O", 0.198, 0.4994, 0.8295], ["O", 0.5425, 0.2161, 0.5276], ["P", 0.7424, 0.4654, 0.9106], ["P", 0.0612, 0.973, 0.4908], ["O", 0.4907, 0.527, 0.9737], ["O", 0.9072, 0.6582, 0.9565], ["O", 0.0997, 0.8731, 0.5125], ["O", 0.2966, 0.9131, 0.8395], ["O", 0.9322, 0.9348, 0.8988], ["O", 0.7387, 0.4968, 0.4226], ["O", 0.1887, 0.9423, 0.7195], ["O", 0.8153, 0.0911, 0.5698], ["O", 0.991, 0.204, 0.7129], ["O", 0.8811, 0.2536, 0.5111], ["P", 0.8507, 0.0395, 0.9146], ["O", 0.131, 0.8587, 0.8814], ["O", 0.2861, 0.4462, 0.964], ["O", 0.8342, 0.813, 0.6698], ["O", 0.0583, 0.2777, 0.6502], ["O", 0.1329, 0.5817, 0.4844], ["P", 0.0107, 0.1312, 0.7565], ["O", 0.3997, 0.3373, 0.7049], ["O", 0.4209, 0.4526, 0.9106], ["O", 0.7056, 0.3183, 0.5614], ["O", 0.7119, 0.8085, 0.9074], ["O", 0.3424, 0.1944, 0.4977], ["O", 0.8205, 0.0083, 0.9559], ["O", 0.089, 0.8884, 0.8107], ["O", 0.907, 0.1556, 0.9095], ["O", 0.4467, 0.0109, 0.522], ["P", 0.051, 0.8966, 0.7195], ["P", 0.2696, 0.0418, 0.7032], ["O", 0.1702, 0.3338, 0.7075], ["O", 0.5367, 0.0144, 0.6701], ["O", 0.1655, 0.9103, 0.6039], ["O", 0.2579, 0.7346, 0.6631], ["O", 0.3193, 0.9898, 0.6648], ["O", 0.8885, 0.1547, 0.6347], ["O", 0.5226, 0.2858, 0.8763], ["P", 0.1329, 0.1479, 0.946], ["O", 0.9062, 0.9468, 0.6158], ["P", 0.0985, 0.2352, 0.6896], ["O", 0.4475, 0.8909, 0.616], ["O", 0.5465, 0.4406, 0.5258], ["O", 0.4487, 0.8269, 0.6863]]}, "structure_after_r2scan": {"lattice_angstrom": [[11.361, 0.0, 0.0], [0.0, 11.361, 0.0], [0.0, 0.0, 35.61]], "sites_fractional": [["Ge", 0.9193, 0.9953, 0.4119], ["Ge", 0.2728, 0.2754, 0.3968], ["Ge", 0.9738, 0.4782, 0.4008], ["Ge", 0.2681, 0.7919, 0.3977], ["Ge", 0.468, 0.9928, 0.4036], ["Ge", 0.7525, 0.2799, 0.3877], ["Ge", 0.4154, 0.5121, 0.415], ["Ge", 0.7597, 0.7639, 0.3924], ["Ge", 0.1216, 0.3813, 0.3613], ["Ge", 0.3731, 0.1283, 0.3585], ["Ge", 0.1122, 0.8916, 0.3611], ["Ge", 0.3664, 0.6318, 0.3588], ["Ge", 0.6011, 0.4005, 0.3595], ["Ge", 0.8718, 0.1225, 0.3559], ["Ge", 0.6182, 0.8889, 0.3608], ["Ge", 0.8703, 0.6166, 0.3589], ["Ge", 0.0053, 0.2494, 0.3201], ["Ge", 0.247, 0.9988, 0.3196], ["Ge", 0.0014, 0.7483, 0.3214], ["Ge", 0.2477, 0.4996, 0.3197], ["Ge", 0.5034, 0.2536, 0.3197], ["Ge", 0.7468, 0.9968, 0.3181], ["Ge", 0.5039, 0.7532, 0.3205], ["Ge", 0.7451, 0.4966, 0.3186], ["Ge", 0.125, 0.125, 0.2792], ["Ge", 0.375, 0.375, 0.2792], ["Ge", 0.125, 0.625, 0.2792], ["Ge", 0.375, 0.875, 0.2792], ["Ge", 0.625, 0.125, 0.2792], ["Ge", 0.875, 0.375, 0.2792], ["Ge", 0.625, 0.625, 0.2792], ["Ge", 0.875, 0.875, 0.2792], ["Ge", 0.0, 0.0, 0.2393], ["Ge", 0.25, 0.25, 0.2393], ["Ge", 0.0, 0.5, 0.2393], ["Ge", 0.25, 0.75, 0.2393], ["Ge", 0.5, 0.0, 0.2393], ["Ge", 0.75, 0.25, 0.2393], ["Ge", 0.5, 0.5, 0.2393], ["Ge", 0.75, 0.75, 0.2393], ["Ge", 0.125, 0.375, 0.1994], ["Ge", 0.375, 0.125, 0.1994], ["Ge", 0.125, 0.875, 0.1994], ["Ge", 0.375, 0.625, 0.1994], ["Ge", 0.625, 0.375, 0.1994], ["Ge", 0.875, 0.125, 0.1994], ["Ge", 0.625, 0.875, 0.1994], ["Ge", 0.875, 0.625, 0.1994], ["Ge", 0.0, 0.25, 0.1595], ["Ge", 0.25, 0.0, 0.1595], ["Ge", 0.0, 0.75, 0.1595], ["Ge", 0.25, 0.5, 0.1595], ["Ge", 0.5, 0.25, 0.1595], ["Ge", 0.75, 0.0, 0.1595], ["Ge", 0.5, 0.75, 0.1595], ["Ge", 0.75, 0.5, 0.1595], ["Ge", 0.125, 0.125, 0.1196], ["Ge", 0.375, 0.375, 0.1196], ["Ge", 0.125, 0.625, 0.1196], ["Ge", 0.375, 0.875, 0.1196], ["Ge", 0.625, 0.125, 0.1196], ["Ge", 0.875, 0.375, 0.1196], ["Ge", 0.625, 0.625, 0.1196], ["Ge", 0.875, 0.875, 0.1196], ["Ge", 0.9989, 0.9974, 0.0777], ["Ge", 0.2479, 0.2532, 0.081], ["Ge", 0.9997, 0.4979, 0.0796], ["Ge", 0.2453, 0.7577, 0.0775], ["Ge", 0.5043, 0.9986, 0.0804], ["Ge", 0.7464, 0.2515, 0.0807], ["Ge", 0.4953, 0.5014, 0.0798], ["Ge", 0.753, 0.7517, 0.0776], ["Ge", 0.1117, 0.3603, 0.0403], ["Ge", 0.3823, 0.1323, 0.0451], ["Ge", 0.1206, 0.8764, 0.0321], ["Ge", 0.3654, 0.6216, 0.0399], ["Ge", 0.6219, 0.3779, 0.0405], ["Ge", 0.8451, 0.105, 0.0424], ["Ge", 0.6215, 0.8762, 0.0369], ["Ge", 0.88, 0.6229, 0.0379], ["Ge", 0.9634, 0.2381, 0.0057], ["Ge", 0.2645, 0.0204, 0.0035], ["Ge", 0.0193, 0.713, 0.9907], ["Ge", 0.2189, 0.5058, 0.0041], ["Ge", 0.5205, 0.232, 0.0032], ["Ge", 0.6811, 0.0014, 0.9806], ["Ge", 0.5171, 0.7159, 0.0021], ["Ge", 0.7273, 0.5165, 0.9995], ["O", 0.9951, 0.4847, 0.9098], ["O", 0.1973, 0.7057, 0.8363], ["O", 0.9934, 0.6147, 0.8202], ["P", 0.8936, 0.2764, 0.6286], ["P", 0.4315, 0.0975, 0.5239], ["O", 0.3996, 0.3574, 0.4112], ["Ga", 0.9498, 0.3122, 0.9225], ["Ga", 0.315, 0.4161, 0.8092], ["O", 0.8022, 0.3474, 0.8982], ["P", 0.3946, 0.9358, 0.6525], ["O", 0.1558, 0.0723, 0.4891], ["P", 0.6796, 0.0889, 0.4445], ["O", 0.3048, 0.7046, 0.7255], ["O", 0.8976, 0.6073, 0.4909], ["Ga", 0.3923, 0.9699, 0.8732], ["O", 0.4087, 0.85, 0.4076], ["O", 0.89, 0.8406, 0.4048], ["O", 0.6228, 0.196, 0.6767], ["P", 0.4267, 0.219, 0.595], ["O", 0.3752, 0.1346, 0.5627], ["O", 0.2136, 0.226, 0.4426], ["O", 0.3824, 0.9427, 0.9806], ["O", 0.6184, 0.46, 0.8841], ["P", 0.9223, 0.5931, 0.9156], ["O", 0.5306, 0.1397, 0.6117], ["O", 0.1042, 0.2588, 0.9282], ["O", 0.1343, 0.1326, 0.6845], ["O", 0.4512, 0.2857, 0.9597], ["P", 0.255, 0.3619, 0.724], ["P", 0.4921, 0.4104, 0.8756], ["O", 0.5446, 0.9113, 0.874], ["O", 0.6395, 0.1512, 0.9846], ["O", 0.6983, 0.4579, 0.9505], ["O", 0.6554, 0.6527, 0.9933], ["P", 0.5876, 0.1045, 0.6512], ["P", 0.641, 0.9073, 0.9031], ["O", 0.9396, 0.299, 0.5888], ["O", 0.2847, 0.5261, 0.446], ["O", 0.0301, 0.1219, 0.9785], ["O", 0.902, 0.3324, 0.9719], ["O", 0.1559, 0.6384, 0.7716], ["O", 0.3141, 0.0288, 0.4395], ["O", 0.027, 0.8224, 0.9499], ["O", 0.7315, 0.0164, 0.8901], ["P", 0.6573, 0.588, 0.4495], ["P", 0.3242, 0.7089, 0.6804], ["O", 0.0384, 0.9482, 0.4447], ["O", 0.947, 0.0269, 0.5048], ["O", 0.0923, 0.1445, 0.7657], ["O", 0.3177, 0.0952, 0.7293], ["O", 0.0041, 0.4376, 0.5225], ["O", 0.362, 0.5552, 0.7765], ["O", 0.7504, 0.0028, 0.4208], ["O", 0.991, 0.7427, 0.6406], ["O", 0.7411, 0.09, 0.4847], ["O", 0.35, 0.1253, 0.8905], ["O", 0.6775, 0.601, 0.4928], ["O", 0.3125, 0.2784, 0.8388], ["O", 0.5913, 0.9639, 0.9405], ["P", 0.0137, 0.8284, 0.9079], ["P", 0.2684, 0.5972, 0.7504], ["O", 0.2547, 0.7671, 0.9705], ["Ga", 0.859, 0.3543, 0.5471], ["P", 0.5852, 0.3024, 0.5369], ["P", 0.8998, 0.8406, 0.6561], ["O", 0.1081, 0.5881, 0.9826], ["O", 0.9637, 0.7055, 0.8931], ["O", 0.8664, 0.1593, 0.7842], ["P", 0.7869, 0.6159, 0.5212], ["O", 0.8871, 0.346, 0.3965], ["P", 0.1666, 0.8432, 0.8404], ["O", 0.9787, 0.9229, 0.681], ["O", 0.1248, 0.0317, 0.922], ["O", 0.3363, 0.2582, 0.6204], ["O", 0.6815, 0.216, 0.4302], ["O", 0.228, 0.5042, 0.7214], ["P", 0.1835, 0.6159, 0.4463], ["P", 0.9981, 0.5137, 0.4887], ["O", 0.4946, 0.316, 0.5719], ["O", 0.6803, 0.7153, 0.4341], ["O", 0.1014, 0.6054, 0.413], ["O", 0.795, 0.5697, 0.8978], ["O", 0.7962, 0.3458, 0.6424], ["O", 0.2413, 0.1425, 0.9708], ["P", 0.2612, 0.1189, 0.4647], ["O", 0.2346, 0.7412, 0.4459], ["P", 0.1197, 0.6069, 0.8156], ["P", 0.4098, 0.4151, 0.9557], ["O", 0.5214, 0.5659, 0.4474], ["O", 0.7874, 0.7291, 0.5399], ["P", 0.8047, 0.0372, 0.6115], ["O", 0.5527, 0.0441, 0.4465], ["P", 0.1254, 0.7544, 0.6262], ["O", 0.9462, 0.9893, 0.7462], ["O", 0.3436, 0.8764, 0.9141], ["O", 0.4712, 0.7578, 0.9561], ["P", 0.8775, 0.132, 0.4864], ["P", 0.3545, 0.8336, 0.9537], ["P", 0.3957, 0.1882, 0.8553], ["O", 0.3738, 0.6059, 0.6631], ["O", 0.4443, 0.471, 0.842], ["O", 0.9182, 0.1398, 0.4459], ["O", 0.4492, 0.0949, 0.8314], ["O", 0.2721, 0.3377, 0.7654], ["O", 0.9859, 0.4466, 0.4517], ["O", 0.6899, 0.0187, 0.6366], ["O", 0.7903, 0.5023, 0.5435], ["O", 0.182, 0.4928, 0.8258], ["O", 0.5497, 0.1683, 0.5227], ["P", 0.7314, 0.4524, 0.9095], ["P", 0.0625, 0.9634, 0.4871], ["O", 0.4809, 0.4966, 0.9785], ["O", 0.902, 0.6326, 0.9556], ["O", 0.0974, 0.8621, 0.5087], ["O", 0.2847, 0.9031, 0.841], ["O", 0.9259, 0.9259, 0.8961], ["O", 0.7294, 0.4983, 0.4301], ["O", 0.154, 0.9426, 0.7208], ["O", 0.7859, 0.0589, 0.572], ["O", 0.9412, 0.193, 0.7158], ["O", 0.89, 0.2413, 0.5085], ["P", 0.8474, 0.0317, 0.9127], ["O", 0.126, 0.839, 0.8852], ["O", 0.2769, 0.4268, 0.9631], ["O", 0.7963, 0.7877, 0.6726], ["O", 0.0117, 0.285, 0.6553], ["O", 0.1154, 0.592, 0.4844], ["P", 0.9653, 0.1248, 0.761], ["O", 0.3348, 0.3227, 0.6952], ["O", 0.4172, 0.4414, 0.9112], ["O", 0.7059, 0.2879, 0.5538], ["O", 0.7107, 0.8005, 0.9086], ["O", 0.3482, 0.1711, 0.4946], ["O", 0.8232, 0.0039, 0.9546], ["O", 0.0724, 0.8839, 0.8162], ["O", 0.9031, 0.1472, 0.906], ["O", 0.4353, 0.9736, 0.5153], ["P", 0.0191, 0.889, 0.7262], ["P", 0.2285, 0.0476, 0.7049], ["O", 0.1163, 0.3313, 0.7148], ["O", 0.499, 0.0118, 0.6693], ["O", 0.1509, 0.8636, 0.6058], ["O", 0.1948, 0.7463, 0.6674], ["O", 0.2778, 0.999, 0.6654], ["O", 0.878, 0.1345, 0.6329], ["O", 0.5055, 0.2759, 0.8724], ["P", 0.1255, 0.1362, 0.9461], ["O", 0.8777, 0.9216, 0.62], ["P", 0.0482, 0.2341, 0.6942], ["O", 0.4024, 0.9111, 0.6128], ["O", 0.5609, 0.3864, 0.5071], ["O", 0.3996, 0.8261, 0.6805]]}, "definitions": "The barrier for holes is the channel's valence edge less the insulator's, and that for electrons is the insulator's conduction edge less the channel's. By our own rule, the glass's valence edge passes over one filled level for every 20 anions, which in oxides usually puts it 0.2 to 0.7 eV under the highest, and with nitrogen can put it further. Its conduction edge passes over up to as many empty levels that are spread over fewer than ten atoms.", "notes_on_the_results": {"why_null": "Most of this design's stacks have no gap, so charge can cross their interfaces and pin the line-up. The mean barriers are left null, as are those of each stack with no gap."}, "run_times": ["r²SCAN and HSE06 on the channel's crystal in our DFT code (8 atoms): 44 s on 16 vCPUs (Intel Xeon).", "melt, quench and vibrations of the glass with PET-MAD, 6 runs (109 atoms): 1,324 to 4,031 s each on 4 vCPUs (AMD EPYC, Intel Xeon).", "r²SCAN relaxation of the glass in our DFT code, 6 runs (109 atoms): 533 to 1,363 s each on 16 vCPUs (AMD EPYC, Intel Xeon).", "levels of the glass in our DFT code, once with HSE06 and twice with dielectric-dependent PBE0, 6 runs (109 atoms): 267 to 585 s each on 16 vCPUs (AMD EPYC, Intel Xeon).", "melt and quench of the insulator on the channel with PET-MAD, 10 runs (240 atoms): 1,392 to 3,915 s each on 16 vCPUs (AMD EPYC).", "r²SCAN relaxation of the stack in our DFT code, 10 runs (240 atoms): 289 to 1,195 s each on 16 vCPUs (AMD EPYC, Intel Xeon)."]}